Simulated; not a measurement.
{"formula": "Cs4SnO4", "space_group": "P2_1/c", "property": "core-level shift in X-ray photoemission", "of": {"line": "Cs 3d", "reference": "caesium, in space group 229"}, "method": {"name": "r²SCAN without spin–orbit coupling, with a core electron taken out of one atom in a supercell of 72 atoms, and the valence electrons relaxed (ΔSCF). Our own script subtracts the reference crystal's result", "program": "VASP 6.6.1, with our DFT code and pydefect 0.10.1 for a charged supercell's images", "known_error": "In our tests on 16 lines of oxides with a gap, 11 shifts were 0.4 to 1.5 eV above the measured ones, by 1.1 on average, and the others, which were Ti's and those of the narrow-gap Bi₂O₂Se, were up to 0.8 below them."}, "notes": ["The hole leaves the supercell charged. The screening part includes a correction of +0.53 eV for its periodic images, with the electrons' permittivity of 3.2 that our DFT code gives in r²SCAN.", "Counted from the valence band's top, as the known error's measurements of such crystals are too, a shift tells as much of that top as of the atom's charge. Counted from the Fermi level, as most spectra are, the line would lie higher by up to that top's real distance from the conduction band. The top is r²SCAN's, whose error differs between kinds of state, so a small shift between two crystals with unlike tops may be the functional's.", "The sites of Cs are numbered as the structure lists them, and a value without a site is the mean over its atoms.", "A positive shift is a higher binding energy than the reference's. The initial-state part is from the level's depth in the ground state, and the screening part is positive where the hole is screened less well than in the reference. Satellites, vibrations and surfaces are left out.", "The level's depth is from the crystal's own cell, and the screening part from two runs of the supercell with the same settings, with the hole and without. There the hole's atom is a species of its own, and the others may have softer PAW files.", "The reference was calculated at its measured structure.", "The remaining notes are on the crystal's structure and ground state.", "The gap in r²SCAN+rVV10 is typically 20 to 30% too narrow, by our tests."], "values": {"binding_energy_from_the_valence_band_top_eV": 723.83, "binding_energy_shift_eV": -2.77, "initial_state_part_eV": -3.93, "screening_part_eV": 1.16, "binding_energy_from_the_valence_band_top_by_site_eV": {"Cs1": 723.93, "Cs2": 723.66, "Cs3": 723.74, "Cs4": 724.01}, "binding_energy_shift_by_site_eV": {"Cs1": -2.67, "Cs2": -2.94, "Cs3": -2.86, "Cs4": -2.59}, "initial_state_part_by_site_eV": {"Cs1": -3.88, "Cs2": -4.1, "Cs3": -3.98, "Cs4": -3.75}, "screening_part_by_site_eV": {"Cs1": 1.21, "Cs2": 1.16, "Cs3": 1.12, "Cs4": 1.16}, "counted_from": "the valence band's top", "reference_counted_from": "the Fermi level"}, "structure": {"cell": {"a": 11.756, "b": 7.211, "c": 11.526, "beta": 111.82}, "sites": [["Cs", "4e", 0.068, 0.078, 0.2108], ["Cs", "4e", 0.1549, 0.6171, 0.0744], ["Cs", "4e", 0.3753, 0.6722, 0.8933], ["Cs", "4e", 0.4184, 0.1767, 0.7869], ["Sn", "4e", 0.2387, 0.1208, 0.9885], ["O", "4e", 0.0812, 0.2251, 0.9802], ["O", "4e", 0.2068, 0.5171, 0.3315], ["O", "4e", 0.3166, 0.5368, 0.6379], ["O", "4e", 0.3508, 0.1692, 0.5005]], "relaxed_in": "r²SCAN+rVV10", "starting_structure": "a measured one from the Crystallography Open Database"}, "ground_state": {"method": "r²SCAN+rVV10", "program": "our DFT code", "energy_above_hull_meV_per_atom": 0, "magnetic_order": "none"}, "notes_on_the_results": {"notes": ["The remaining notes are on the crystal's structure and ground state.", "An estimate puts this formula's other structure higher. It rests on a stored DFT result in our DFT code's r²SCAN, shifted by a fit to the scale of our DFT code's r²SCAN+rVV10. Only the shift depends on a structure that a learned potential relaxed."]}, "run_times": {"this_property": ["Our DFT code, r²SCAN DFPT permittivity and Born charges with their ground state (36 atoms, 12 k-points, further k-points of its own for the field's response): 70 s on 16 vCPUs (AMD EPYC).", "pydefect, image-charge correction: 2 s on 4 vCPUs (AMD EPYC).", "Its runs, timed or not, include those on its reference."]}}